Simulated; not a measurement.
{"formula": "C11H9AgCl4N2O2", "space_group": "P2_1", "property": "effective masses", "method": {"name": "r²SCAN+rVV10 without spin–orbit coupling or phonons, as the bare bands' conductivity masses, averaged over each edge's carriers at 300 K", "program": "The DFT code and BoltzTraP2 26.3.1"}, "notes": ["A carrier's mass is the harmonic mean over directions.", "The distance to the next band is the least at one k-point, among the states within 0.1 eV of the edge.", "A density-of-states mass gives the effective density of states at 300 K, and can lie under the conductivity mass where a band isn't parabolic.", "Values are capped at 50 mₑ. A heavier mass is only rough, and the interpolation's noise can make it far too light.", "Coordinates of k are in the reciprocal axes of the conventional cell.", "The remaining notes are on the crystal's structure and ground state.", "r²SCAN+rVV10 puts Cu's and Ag's filled d levels too high, so such a compound's gap is typically 0.6 to 1.1 eV too narrow, and can close."], "structure": {"cell": {"a": 8.328, "b": 5.549, "c": 14.834, "beta": 102}, "sites": [["Ag", "2a", 0.0819, -0.0022, 0.1148], ["C", "2a", 0.0363, 0.1083, 0.7386], ["C", "2a", 0.0615, 0.4513, 0.6457], ["C", "2a", 0.066, 0.2885, 0.1991], ["C", "2a", 0.1075, 0.9392, 0.393], ["C", "2a", 0.1352, 0.2861, 0.7122], ["C", "2a", 0.1323, 0.5941, 0.3001], ["C", "2a", 0.2061, 0.7593, 0.367], ["C", "2a", 0.2308, 0.8506, 0.8545], ["C", "2a", 0.259, 0.6112, 0.0656], ["C", "2a", 0.313, 0.3829, 0.0244], ["C", "2a", 0.3582, 0.3063, 0.276], ["O", "2a", 0.1054, 0.6627, 0.0449], ["O", "2a", 0.3629, 0.7392, 0.1165], ["N", "2a", 0.0713, 0.9177, 0.7995], ["N", "2a", 0.1899, 0.3955, 0.2599], ["H", "2a", 0.2125, 0.6816, 0.8878], ["H", "2a", 0.2093, 0.2937, 0.9798], ["H", "2a", 0.2761, -0.0133, 0.9064], ["H", "2a", 0.3188, 0.8251, 0.8105], ["H", "2a", 0.3558, 0.1408, 0.2361], ["H", "2a", 0.3674, 0.2581, 0.0794], ["H", "2a", 0.4081, 0.4231, 0.9856], ["H", "2a", 0.4031, 0.2671, 0.3487], ["H", "2a", 0.4366, 0.4396, 0.2527], ["Cl", "2a", 0.18, 0.6704, 0.6101], ["Cl", "2a", 0.1927, 0.1506, 0.4736], ["Cl", "2a", 0.3394, 0.3022, 0.7619], ["Cl", "2a", 0.41, 0.7404, 0.4187]], "relaxed_in": "r²SCAN+rVV10", "starting_structure": "a measured one from the Crystallography Open Database"}, "values": {"electron_mass_mₑ": "over 50", "electron_masses_by_direction_mₑ": {"along b": 33, "along a": "over 50", "normal to the ab plane": "over 50"}, "electron_density_of_states_mass_mₑ": 19, "effective_density_of_conduction_states_at_300_K_per_cm3": 2e+21, "conduction_bottom_at": "zone-boundary point k = (0, 0, 0.5)", "distance_to_the_next_conduction_band_eV": 0.0, "hole_mass_mₑ": 10, "hole_masses_by_direction_mₑ": {"along b": 3.4, "at 4° from c": "over 50", "at 4° from the normal to the bc plane": "over 50"}, "hole_density_of_states_mass_mₑ": 8.1, "effective_density_of_valence_states_at_300_K_per_cm3": 5.8e+20, "valence_top_at": "zone-boundary point k = (0, 0, 0.5)", "distance_to_the_next_valence_band_eV": 0.32}, "ground_state": {"method": "r²SCAN+rVV10", "program": "dft", "energy_above_hull_meV_per_atom": 335, "magnetic_order": "none"}, "notes_on_the_results": {"notes": ["Electrons, whose edge lies at the zone-boundary point k = (0, 0, 0.5): 32.7 mₑ along b, 160 along a and 380 normal to the ab plane, with a harmonic mean of 76. Their density-of-states mass, with all bands and valleys, is 18.6 mₑ. At the edge's own wavevector, the next band lies 0.05 eV higher. Among the states within 0.1 eV of the edge, that vertical distance falls to zero.", "Holes, whose edge lies at the zone-boundary point k = (0, 0, 0.5): 3.39 mₑ along b, 480 at 4° from c and 2300 at 4° from the normal to the bc plane, with a harmonic mean of 10.1. Their density-of-states mass, with all bands and valleys, is 8.11 mₑ. At the edge's own wavevector, the next band lies 0.50 eV lower. Among the states within 0.1 eV of the edge, that vertical distance falls to about 0.32 eV."], "on_the_method": {"known_error": "We have no test on crystals of molecules or on bands as narrow as its electrons' and holes', whose masses depend strongly on the functional, and whose real carriers often hop as small polarons."}}, "run_times": {"this_property": ["r²SCAN+rVV10 single point with band energies, 4 runs (58 atoms, 18 k-points): from 48 s (bands at 28 k-points) to 6.1 min (bands at 320 k-points) on 16 vCPUs (Intel Xeon), summing to 14 min.", "BoltzTraP2, band interpolation and Boltzmann transport (58 atoms, 6 bands, 133 irreducible k-points): 4 s on 4 vCPUs (Intel Xeon).", "Together these used 3.8 vCPU-hours."]}}